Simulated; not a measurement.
{"formula": "La2SbS5Br", "space_group": "Pnma", "property": "band gap", "method": {"name": "HSE06, without phonons or spin–orbit coupling, but for the values that name the coupling", "program": "dft", "known_error": "In our tests on 150 semiconductors to which it gave 1 to 4 eV, HSE06 missed the measured gap by 0.3 eV on average, and was up to about 1 eV too narrow in ionic ones."}, "notes": ["The change that spin–orbit coupling makes to the gap is from HSE06 made self-consistent with it.", "Coordinates of k are in the reciprocal axes of the conventional cell."], "values": {"band_gap_eV": 2.12, "gap_type": "direct", "valence_top_at": "zone-boundary point k = (0, 0.5, 0.5)", "conduction_bottom_at": "zone-boundary point k = (0, 0.5, 0.5)", "least_direct_gap_eV": 2.12, "band_gap_with_spin_orbit_eV": 2.1, "least_direct_gap_with_spin_orbit_eV": 2.1}, "structure": {"cell": {"a": 9.002, "b": 5.473, "c": 18.072}, "sites": [["La", "4c", 0.1588, 0.25, 0.2003], ["La", "4c", 0.226, 0.25, 0.469], ["Sb", "4c", 0.0144, 0.25, 0.6674], ["S", "4c", 0.28, 0.25, 0.6413], ["S", "4c", 0.4269, 0.25, 0.9578], ["S", "4c", 0.4841, 0.25, 0.1556], ["S", "8d", 0.1513, 0.56, 0.827], ["Br", "4c", 0.0988, 0.25, 0.0285]], "relaxed_in": "r²SCAN", "starting_structure": "a calculated one from the Materials Project"}, "ground_state": {"method": "r²SCAN", "program": "dft", "energy_above_hull_meV_per_atom": 0, "band_gap_eV": 1.73, "band_gap_with_spin_orbit_eV": 1.71, "magnetic_order": "none"}, "run_times": {"this_property": ["HSE06 single point with band energies, 2 runs (36 atoms): 24 s (6 k-points, bands at 1 k-point) and 43 s (8 k-points, bands at 5 k-points) on 32 vCPUs (AMD EPYC).", "HSE06+SOC single point with band energies (36 atoms, 6 k-points, bands at 1 k-point): 2.5 min on 32 vCPUs (AMD EPYC).", "Together these used 1.9 vCPU-hours."]}}